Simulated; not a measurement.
{"formula": "Sr2Ag6ZnGa", "space_group": "C2/m", "property": "Bader charges", "method": {"name": "r²SCAN, with Bader's analysis of the density", "program": "our DFT code", "known_error": "In our tests on over 100 crystals, our DFT code's and VASP's mean charges of an element differed by 0.01 e in the median, and by about 0.3 e at most, in perchlorates, where our DFT code's match a calculation with all the electrons."}, "notes": ["Sites are numbered by element in the order of the structure's list, and are given only where an element's atoms differ by 0.05 e or more.", "A Bader charge is not an oxidation state: in a salt it's usually smaller, and in an alloy it also counts how the atoms share the space.", "Our own script averages the atoms' charges, and gives any maximum of the density on a bond between two like atoms of a non-metal or metalloid to those atoms.", "Electrons between the atoms, as in an electride, count as an atom's unless the density has a maximum there."], "values": {"mean_charges_e": {"Sr": 1.44, "Ag": -0.48, "Zn": 0.04, "Ga": -0.05}, "charges_of_unlike_sites_e": {"Ag1": -0.4, "Ag2": -0.52}, "mean_basin_volumes_Å3": {"Sr": 21.5, "Ag": 25.5, "Zn": 18.9, "Ga": 21.3}}, "structure": {"cell": {"a": 12.908, "b": 5.684, "c": 8.728, "beta": 132.46}, "sites": [["Sr", "4i", 0.2481, 0, 0.7013], ["Ag", "4i", 0.2486, 0, 0.1044], ["Ag", "8j", 0.0147, 0.2491, 0.7647], ["Zn", "2a", 0, 0, 0], ["Ga", "2d", 0, 0.5, 0.5]], "relaxed_in": "r²SCAN", "starting_structure": "a calculated one from the Alexandria database"}, "ground_state": {"method": "r²SCAN", "program": "our DFT code", "energy_above_hull_meV_per_atom": 101, "magnetic_order": "none"}, "run_times": {"this_property": ["Our DFT code, r²SCAN single point with Bader charges (10 atoms, 360 k-points): 24 s on 16 vCPUs (Intel Xeon)."]}}